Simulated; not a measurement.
{"formula": "MgAl2O4", "space_group": "Fd-3m", "property": "a dopant's or impurity's charge states, levels and formation energy", "of": {"defect": "Si on O's site"}, "series": ["Guests on O's site in MgAl2O4 (Fd-3m)", "Si on O's site in different crystals"], "results": {"r²SCAN": {"method": {"name": "r²SCAN supercell at one k-point, searched from several starting structures in PBEsol, corrected for its size, and set against HSE06's band edges, with the energies of the states that are stable or nearly so from a larger supercell of 182 atoms", "program": "VASP 6.6.1 for the supercells and the alignment of the band edges, and our DFT code for the host's permittivities, gap in HSE06 and competing phases, with our own scripts for the search, the relaxations and the size correction", "known_error": "As it's run here, against 16 measured levels of s and p elements on a site (12 in Si or Ge), this method was 0.09 eV off on average, or 7% of the gap (34% at worst), where guessing mid-gap is 31% off. That passed our mark. It gave no value for 2 more. The tests of the method as it's run here weren't blind: the calculation, and our rules for which values count, were refined after results on those cases had been seen, though nothing was fitted to them. Formation energies were checked only for 8 interstitial 3d metals in Si, and were 0.43 eV (16%) from measured ones on average, and mostly too low.", "formation_energies": "They are VASP's, all lowered by 0.30 eV, which is our DFT code's difference from it on single points at a charge of +4, each with its own elements. That is because VASP's PAW files here are lighter. At a charge of 0 the shifted energy still lies about 0.16 eV below our DFT code's. The codes' difference can change with the guest's valence and bonds, so at another charge most of that shift may not apply."}, "values": {"host_band_gap_in_HSE06_eV": 7.18, "stable_charges": null, "transition_levels": [{"charges": "+5/+4", "above_valence_band_eV": 2.21, "below_conduction_band_eV": 4.98}, {"charges": "+4/+2", "above_valence_band_eV": null, "below_conduction_band_eV": null}, {"charges": "+2/+1", "above_valence_band_eV": null, "below_conduction_band_eV": null}, {"charges": "+1/0", "above_valence_band_eV": 4.58, "below_conduction_band_eV": 2.6}, {"charges": "0/-1", "above_valence_band_eV": 5.5, "below_conduction_band_eV": 1.68}, {"charges": "-1/-2", "above_valence_band_eV": 6.03, "below_conduction_band_eV": 1.15}], "formation_energy_with_fermi_level_at_valence_band_top_eV": {"+5": -11.55, "+4": -9.35, "+3": -5.36, "+2": null, "+1": 2.56, "0": 7.14, "-1": 12.64, "-2": 18.67}, "formation_energy_with_fermi_level_in_mid_gap_eV": null, "growth_for_these_energies": {"favours_the_defect": "most", "chemical_potentials_from_elements_at_0_K_eV": {"Si": 0.0, "O": -5.61}, "in_equilibrium_with": ["elemental Al", "elemental Si", "solid MgO from the Materials Project"]}, "unpaired_electrons": {"+5": 1, "+4": 0, "+2": 0, "+1": 3, "0": 2, "-1": 1, "-2": 0}}, "bader_charges": {"method": "Bader's partition of r²SCAN's density in our DFT code, on VASP's structures and spins, in units of e. They are usually much smaller than formal charges.", "doubt": "For this defect, or for many in silicon, our DFT code warned of the partition, or left some electrons in basins without a nucleus. So all these charges may be far off.", "by_the_cell's_charge": {"+5": {"guest": 3.3, "atom_that_it_replaces": -1.73, "nearest_neighbours": [{"element": "O", "count": 4, "mean_charge": -1.72, "in_the_perfect_crystal": -1.73}]}, "+4": {"guest": 1.68, "atom_that_it_replaces": -1.73, "nearest_neighbours": [{"element": "O", "count": 3, "mean_charge": -1.71, "in_the_perfect_crystal": -1.73}]}, "+1": {"guest": -0.82, "atom_that_it_replaces": -1.73, "nearest_neighbours": [{"element": "Mg", "count": 1, "mean_charge": 1.74, "in_the_perfect_crystal": 1.75}, {"element": "Al", "count": 3, "mean_charge": 2.55, "in_the_perfect_crystal": 2.59}, {"element": "O", "count": 7, "mean_charge": -1.72, "in_the_perfect_crystal": -1.73}]}, "0": {"guest": -1.47, "atom_that_it_replaces": -1.73, "nearest_neighbours": [{"element": "Mg", "count": 1, "mean_charge": 1.72, "in_the_perfect_crystal": 1.75}, {"element": "Al", "count": 3, "mean_charge": 2.53, "in_the_perfect_crystal": 2.59}, {"element": "O", "count": 3, "mean_charge": -1.74, "in_the_perfect_crystal": -1.73}]}, "−1": {"guest": -2.13, "atom_that_it_replaces": -1.73, "nearest_neighbours": [{"element": "Mg", "count": 1, "mean_charge": 1.72, "in_the_perfect_crystal": 1.75}, {"element": "Al", "count": 3, "mean_charge": 2.51, "in_the_perfect_crystal": 2.59}]}, "−2": {"guest": -2.77, "atom_that_it_replaces": -1.73, "nearest_neighbours": [{"element": "Mg", "count": 1, "mean_charge": 1.71, "in_the_perfect_crystal": 1.75}, {"element": "Al", "count": 3, "mean_charge": 2.48, "in_the_perfect_crystal": 2.59}]}}}, "second_code": {"method": "Our DFT code repeated the stable states in r²SCAN as single points on VASP's structures and spins, with its own PAW files and its own energies of the elements. It then searched each for a lower electronic state, with the spin free and the atoms held. The structures, the band edges, any change in a larger supercell and any hydrogen-like estimate are taken from the first calculation, so those aren't checked.", "levels_above_valence_band": {"(+5/+4)": {"VASP_eV": 2.21, "dft_eV": 2.28, "difference_as_percent_of_the_gap": 1.1}, "(+1/0)": {"VASP_eV": 4.58, "dft_eV": 4.59, "difference_as_percent_of_the_gap": 0.1}, "(0/−1)": {"VASP_eV": 5.5, "dft_eV": 5.48, "difference_as_percent_of_the_gap": -0.3}, "(−1/−2)": {"VASP_eV": 6.03, "dft_eV": 5.99, "difference_as_percent_of_the_gap": -0.6}}, "search_by_charge": {"+5": "It found no state more than 0.05 eV lower.", "+4": "It found no state more than 0.05 eV lower.", "+1": "It found no state more than 0.05 eV lower.", "0": "It found no state more than 0.05 eV lower.", "−1": "It found no state more than 0.05 eV lower.", "−2": "It found no state more than 0.05 eV lower."}}, "g0w0": {"method": "Our DFT code ran G₀W₀ from r²SCAN, without spin–orbit coupling, on the host's own cell, with a k-mesh of 3×3×3, and on the defect's closed shells, with the supercell's 84 sites and one k-point. A closed shell's quasiparticle gives the level with the atoms held, and our own code corrects that for the cell's size, taking its charge as a point. VASP's energy of the relaxation that follows is added where an electron leaves, and subtracted where one arrives. A level that takes several electrons at once is the mean of its steps. These levels weren't converged in the cell's size or checked against measurements, and a d or f level can depend strongly on the functional from which G₀W₀ starts.", "host's_gap_eV": 8.76, "levels": {"(+5/+4)": {"r²SCAN's_level_as_percent_of_HSE06's_gap": 31, "G₀W₀'s_level_above_its_valence_band_eV": 2.46, "as_percent_of_its_gap": 28, "steps": [{"from_charge": 4, "to_charge": 5, "G₀W₀'s_level_with_the_atoms_held_eV": -0.8, "r²SCAN's_relaxation_energy_eV": 4.1, "change_in_a_larger_supercell_eV": -0.84}]}, "(−1/−2)": {"r²SCAN's_level_as_percent_of_HSE06's_gap": 84, "G₀W₀'s_level_above_its_valence_band_eV": 6.83, "as_percent_of_its_gap": 78, "steps": [{"from_charge": -2, "to_charge": -1, "G₀W₀'s_level_with_the_atoms_held_eV": 5.74, "r²SCAN's_relaxation_energy_eV": 1.24, "change_in_a_larger_supercell_eV": -0.15}]}}}}, "HSE06": {"method": {"name": "HSE06 supercell at one k-point, with the atoms relaxed from where r²SCAN left them after a search in PBEsol, and corrected for its size, with r²SCAN's changes of energy in a larger supercell of 182 atoms", "program": "Our DFT code, after the semilocal runs in VASP 6.6.1, with our own scripts for the search, the relaxations and the size correction", "known_error": "As it's run here, against 18 measured levels of s and p elements on a site (13 in Si or Ge), this method was 0.08 eV off on average, or 9% of the gap (36% at worst), and mostly too high, where guessing mid-gap is 32% off. That passed our mark. The tests of the method as it's run here weren't blind: the calculation, and our rules for which values count, were refined after results on those cases had been seen, though nothing was fitted to them."}, "values": {"host_band_gap_eV": 7.18, "stable_charges": null, "transition_levels": [{"charges": "+5/+4", "above_valence_band_eV": 2.14, "below_conduction_band_eV": 5.04}, {"charges": "+4/+1", "above_valence_band_eV": null, "below_conduction_band_eV": null}, {"charges": "+1/0", "above_valence_band_eV": 4.47, "below_conduction_band_eV": 2.72}, {"charges": "0/-1", "above_valence_band_eV": 5.36, "below_conduction_band_eV": 1.82}, {"charges": "-1/-2", "above_valence_band_eV": 5.83, "below_conduction_band_eV": 1.35}]}}, "DD-RSH-CAM": {"method": {"name": "DD-RSH-CAM supercell at one k-point, with the atoms relaxed from where r²SCAN left them after a search in PBEsol, and corrected for its size, with r²SCAN's changes of energy in a larger supercell of 182 atoms", "program": "Our DFT code, after the semilocal runs in VASP 6.6.1, with our own scripts for the search, the relaxations and the size correction", "known_error": "As it's run here, against 16 measured levels of s and p elements on a site (13 in Si or Ge), this method was 0.10 eV off on average, or 10% of the gap (42% at worst), and mostly too high, where guessing mid-gap is 31% off. That passed our mark. It gave no value for 2 more. The tests of the method as it's run here weren't blind: the calculation, and our rules for which values count, were refined after results on those cases had been seen, though nothing was fitted to them."}, "values": {"host_band_gap_eV": 9.23, "stable_charges": null, "transition_levels": [{"charges": "+5/+4", "above_valence_band_eV": 3.85, "below_conduction_band_eV": 5.38}, {"charges": "+4/+2", "above_valence_band_eV": null, "below_conduction_band_eV": null}, {"charges": "+2/+1", "above_valence_band_eV": null, "below_conduction_band_eV": null}, {"charges": "+1/0", "above_valence_band_eV": 5.83, "below_conduction_band_eV": 3.4}, {"charges": "0/-1", "above_valence_band_eV": 6.79, "below_conduction_band_eV": 2.44}, {"charges": "-1/-2", "above_valence_band_eV": 7.28, "below_conduction_band_eV": 1.96}]}}}, "explaining_quantities": {"about": "These are for the first supercell, and the charges that came out stable, except those whose energy is only an estimate. Each functional relaxes from the last one's structure, and stops once it's predicted to gain under 8 meV more (16 in r²SCAN, after its first step), so distances may be a few hundredths of an Å off its own minimum, or still the last one's. One k-point can split bonds that should be equal, by as much as 6% for a soft centre in a narrow gap, and so a splitting of that size doesn't show a real distortion. A guest's move off its site may be false too. Orbitals are Kohn–Sham ones at the supercell's one k-point, which misses the band edges, and count from that functional's own valence-band top with no correction for the cell's charge, so they aren't transition levels. The nearest atoms needn't all be bonded.", "host_band_edges_on_r²SCAN's_structure_with_the_mean_potentials_aligned": {"r²SCAN": {"valence_band_top_eV": 0.0, "conduction_band_bottom_eV": 6.2}, "HSE06": {"valence_band_top_eV": -0.86, "conduction_band_bottom_eV": 6.32}}, "host_static_permittivity_in_r²SCAN_principal_values": [8.0, 8.0, 8.0], "r²SCAN": {"moments_and_shares": "within VASP's atomic spheres", "nearest_atoms_of_the_replaced_atom_Å": {"Al": [1.92, 1.92, 1.92], "Mg": [1.94]}, "by_charge": {"+5": {"is_settled": false, "nearest_atoms_Å": {"O": [1.62, 1.67, 1.67, 1.68]}, "guest_off_its_site_Å": 1.78, "largest_move_of_a_host_atom_Å": 2.78, "the_cell's_moment_μB": 1, "moment_on_the_guest_μB": 0.0, "highest_filled_orbital": {"eV": 2.69, "percent_on_the_guest": 0}, "lowest_empty_orbital": {"eV": 4.58, "percent_on_the_guest": 0}}, "+4": {"is_settled": false, "nearest_atoms_Å": {"O": [1.78, 1.79, 1.8], "Mg": [2.3]}, "guest_off_its_site_Å": 1.35, "largest_move_of_a_host_atom_Å": 1.7, "the_cell's_moment_μB": 0, "highest_filled_orbital": {"eV": 0.57, "percent_on_the_guest": 30}, "lowest_empty_orbital": {"eV": 6.01, "percent_on_the_guest": 30}}, "+1": {"is_settled": false, "nearest_atoms_Å": {"Al": [2.44, 2.47, 2.48], "Mg": [2.51], "O": [2.67, 2.67, 2.74, 2.96, 2.96, 2.97, 2.98, 3.01]}, "guest_off_its_site_Å": 0.68, "largest_move_of_a_host_atom_Å": 1.25, "the_cell's_moment_μB": 3, "moment_on_the_guest_μB": 0.8, "highest_filled_orbital": {"eV": 2.93, "percent_on_the_guest": 45}, "lowest_empty_orbital": {"eV": 4.7, "percent_on_the_guest": 48}}, "0": {"is_settled": false, "nearest_atoms_Å": {"Mg": [2.35], "Al": [2.37, 2.4, 2.4], "O": [2.83, 2.83, 2.86]}, "guest_off_its_site_Å": 0.59, "largest_move_of_a_host_atom_Å": 1.0, "the_cell's_moment_μB": 2, "moment_on_the_guest_μB": 0.48, "highest_filled_orbital": {"eV": 3.64, "percent_on_the_guest": 46}, "lowest_empty_orbital": {"eV": 4.98, "percent_on_the_guest": 44}}, "-1": {"is_settled": false, "nearest_atoms_Å": {"Al": [2.28, 2.33, 2.33], "Mg": [2.31]}, "guest_off_its_site_Å": 0.53, "largest_move_of_a_host_atom_Å": 0.89, "the_cell's_moment_μB": 1, "moment_on_the_guest_μB": 0.23, "highest_filled_orbital": {"eV": 4.02, "percent_on_the_guest": 42}, "lowest_empty_orbital": {"eV": 5.22, "percent_on_the_guest": 42}}, "-2": {"is_settled": false, "nearest_atoms_Å": {"Al": [2.23, 2.25, 2.25], "Mg": [2.3]}, "guest_off_its_site_Å": 0.46, "largest_move_of_a_host_atom_Å": 0.81, "the_cell's_moment_μB": 0, "highest_filled_orbital": {"eV": 4.21, "percent_on_the_guest": 39}, "lowest_empty_orbital": {"eV": 7.24, "percent_on_the_guest": 2}}}}, "HSE06": {"moments_and_shares": "Hirshfeld's and Voronoi's, in our DFT code", "nearest_atoms_of_the_replaced_atom_Å": {"Al": [1.92, 1.92, 1.92], "Mg": [1.94]}, "by_charge": {"+5": {"is_settled": false, "nearest_atoms_Å": {"O": [1.62, 1.67, 1.67, 1.67]}, "guest_off_its_site_Å": 1.78, "largest_move_of_a_host_atom_Å": 2.78, "the_cell's_moment_μB": 1, "moment_on_the_guest_μB": 0.01, "highest_filled_orbital": {"eV": 3.16, "percent_on_the_guest": 0}, "lowest_empty_orbital": {"eV": 5.62, "percent_on_the_guest": 0}}, "+4": {"is_settled": false, "nearest_atoms_Å": {"O": [1.77, 1.77, 1.79], "Mg": [2.29]}, "guest_off_its_site_Å": 1.34, "largest_move_of_a_host_atom_Å": 1.68, "the_cell's_moment_μB": 0, "highest_filled_orbital": {"eV": 0.92, "percent_on_the_guest": 39}, "lowest_empty_orbital": {"eV": 7.12, "percent_on_the_guest": 31}}, "+1": {"is_settled": false, "nearest_atoms_Å": {"Al": [2.45, 2.48, 2.48], "Mg": [2.5], "O": [2.68, 2.68, 2.75, 2.96, 2.96, 2.98, 2.98, 3.01]}, "guest_off_its_site_Å": 0.68, "largest_move_of_a_host_atom_Å": 1.24, "the_cell's_moment_μB": 3, "moment_on_the_guest_μB": 1.44, "highest_filled_orbital": {"eV": 3.27, "percent_on_the_guest": 48}, "lowest_empty_orbital": {"eV": 5.59, "percent_on_the_guest": 46}}, "0": {"is_settled": false, "nearest_atoms_Å": {"Mg": [2.34], "Al": [2.38, 2.41, 2.41], "O": [2.83, 2.83, 2.86]}, "guest_off_its_site_Å": 0.6, "largest_move_of_a_host_atom_Å": 1.0, "the_cell's_moment_μB": 2, "moment_on_the_guest_μB": 0.91, "highest_filled_orbital": {"eV": 3.99, "percent_on_the_guest": 45}, "lowest_empty_orbital": {"eV": 5.97, "percent_on_the_guest": 44}}, "-1": {"is_settled": false, "nearest_atoms_Å": {"Al": [2.3, 2.34, 2.34], "Mg": [2.31]}, "guest_off_its_site_Å": 0.52, "largest_move_of_a_host_atom_Å": 0.9, "the_cell's_moment_μB": 1, "highest_filled_orbital": {"eV": 4.42, "percent_on_the_guest": 43}, "lowest_empty_orbital": {"eV": 6.17, "percent_on_the_guest": 43}}, "-2": {"is_settled": false, "nearest_atoms_Å": {"Al": [2.25, 2.27, 2.28], "Mg": [2.29]}, "guest_off_its_site_Å": 0.47, "largest_move_of_a_host_atom_Å": 0.82, "the_cell's_moment_μB": 0, "highest_filled_orbital": {"eV": 4.62, "percent_on_the_guest": 41}, "lowest_empty_orbital": {"eV": 8.21, "percent_on_the_guest": 1}}}}, "DD-RSH-CAM": {"moments_and_shares": "Hirshfeld's and Voronoi's, in our DFT code", "nearest_atoms_of_the_replaced_atom_Å": {"Al": [1.91, 1.91, 1.91], "Mg": [1.95]}, "by_charge": {"+5": {"is_settled": false, "nearest_atoms_Å": {"O": [1.61, 1.66, 1.66, 1.67]}, "guest_off_its_site_Å": 1.78, "largest_move_of_a_host_atom_Å": 2.79, "the_cell's_moment_μB": 1, "moment_on_the_guest_μB": 0.01, "highest_filled_orbital": {"eV": 3.91, "percent_on_the_guest": 0}, "lowest_empty_orbital": {"eV": 7.81, "percent_on_the_guest": 0}}, "+4": {"is_settled": false, "nearest_atoms_Å": {"O": [1.75, 1.75, 1.76], "Mg": [2.26]}, "guest_off_its_site_Å": 1.36, "largest_move_of_a_host_atom_Å": 1.67, "the_cell's_moment_μB": 0, "highest_filled_orbital": {"eV": 1.59, "percent_on_the_guest": 42}, "lowest_empty_orbital": {"eV": 9.46, "percent_on_the_guest": 24}}, "+2": {"is_settled": false, "nearest_atoms_Å": {"O": [1.83, 1.83], "Mg": [2.36], "Al": [2.39]}, "guest_off_its_site_Å": 1.11, "largest_move_of_a_host_atom_Å": 0.88, "the_cell's_moment_μB": 0, "highest_filled_orbital": {"eV": 4.57, "percent_on_the_guest": 43}, "lowest_empty_orbital": {"eV": 9.42, "percent_on_the_guest": 32}}, "+1": {"is_settled": false, "nearest_atoms_Å": {"Al": [2.46, 2.48, 2.49], "Mg": [2.5], "O": [2.71, 2.71, 2.78, 2.96, 2.96, 2.98, 2.98, 3.0]}, "guest_off_its_site_Å": 0.66, "largest_move_of_a_host_atom_Å": 1.22, "the_cell's_moment_μB": 3, "moment_on_the_guest_μB": 1.48, "highest_filled_orbital": {"eV": 3.69, "percent_on_the_guest": 50}, "lowest_empty_orbital": {"eV": 7.71, "percent_on_the_guest": 47}}, "0": {"is_settled": false, "nearest_atoms_Å": {"Mg": [2.35], "Al": [2.39, 2.41, 2.41], "O": [2.85, 2.85, 2.88]}, "guest_off_its_site_Å": 0.59, "largest_move_of_a_host_atom_Å": 0.99, "the_cell's_moment_μB": 2, "moment_on_the_guest_μB": 0.93, "highest_filled_orbital": {"eV": 4.56, "percent_on_the_guest": 47}, "lowest_empty_orbital": {"eV": 8.15, "percent_on_the_guest": 44}}, "-1": {"is_settled": false, "nearest_atoms_Å": {"Al": [2.3, 2.34, 2.34], "Mg": [2.32]}, "guest_off_its_site_Å": 0.52, "largest_move_of_a_host_atom_Å": 0.88, "the_cell's_moment_μB": 1, "moment_on_the_guest_μB": 0.45, "highest_filled_orbital": {"eV": 5.07, "percent_on_the_guest": 44}, "lowest_empty_orbital": {"eV": 8.37, "percent_on_the_guest": 43}}, "-2": {"is_settled": false, "nearest_atoms_Å": {"Al": [2.26, 2.28, 2.28], "Mg": [2.28]}, "guest_off_its_site_Å": 0.46, "largest_move_of_a_host_atom_Å": 0.79, "the_cell's_moment_μB": 0, "highest_filled_orbital": {"eV": 5.25, "percent_on_the_guest": 42}, "lowest_empty_orbital": {"eV": 10.34, "percent_on_the_guest": 1}}}}}, "structure": {"host": {"relaxed_in": "r²SCAN", "relaxed_by": "our DFT code", "origin_choice": 2, "cell": {"a": 8.085}, "sites": [["Mg", "8a", 0.125, 0.125, 0.125], ["Al", "16d", 0.5, 0.5, 0.5], ["O", "32e", 0.2636, 0.2636, 0.2636]], "starting_structure": "a measured one from the Crystallography Open Database"}, "defect_in_r²SCAN": {"supercell_vectors_Å": [[-8.085, -4.042, 4.042], [-4.042, 4.042, 8.085], [-4.042, 8.085, -4.042]], "the_16_nearest_atoms_from_the_guest_by_charge_Å": {"+5, not settled": [["O", 0.93, 0.96, 0.91], ["O", -1.02, -1.04, 0.82], ["O", 0.82, -1.06, -1.01], ["O", -1.0, 0.86, -1.03], ["Mg", -1.28, -1.66, -1.28], ["O", -0.92, 2.96, 0.77], ["Al", 3.01, 0.91, 0.88], ["Al", 0.88, 0.89, 3.05], ["Al", -1.17, 2.91, -1.07], ["Al", 0.93, 2.99, 1.08], ["O", 3.08, 0.79, -0.99], ["O", 3.07, -1.0, 0.83], ["O", 0.84, -1.01, 3.07], ["O", -0.98, 0.78, 3.1], ["Al", 3.03, -1.12, -1.05], ["O", 0.84, 0.73, -3.21]], "+4, not settled": [["O", -1.12, -1.18, 0.71], ["O", 0.71, -1.19, -1.13], ["O", -1.2, 0.6, -1.2], ["Mg", -1.27, -1.43, -1.27], ["Al", 0.64, 2.68, 0.64], ["O", 0.56, 2.7, -1.25], ["O", -1.25, 2.7, 0.56], ["Al", 2.91, 0.65, 0.7], ["Al", 0.7, 0.65, 2.91], ["O", 2.86, -1.22, 0.61], ["O", 0.61, -1.22, 2.86], ["O", 2.89, 0.58, -1.19], ["O", -1.19, 0.58, 2.89], ["Al", -1.33, 2.65, -1.32], ["Al", 2.76, -1.33, -1.27], ["Al", -1.27, -1.33, 2.76]], "+1, not settled": [["Al", 0.23, 2.42, 0.22], ["Al", 0.27, 0.32, 2.44], ["Al", 2.44, 0.32, 0.27], ["Mg", -1.46, -1.41, -1.47], ["O", -1.88, -1.85, 0.4], ["O", 0.4, -1.85, -1.88], ["O", -1.91, 0.43, -1.92], ["O", 0.16, -1.62, 2.47], ["O", 2.47, -1.62, 0.16], ["O", -1.65, 0.2, 2.47], ["O", 2.47, 0.2, -1.65], ["O", -1.71, 2.47, 0.12], ["O", 0.12, 2.47, -1.71], ["O", 2.16, 0.43, 2.16], ["O", 0.37, 2.23, 2.14], ["O", 2.15, 2.23, 0.36]], "0, not settled": [["Mg", -1.36, -1.36, -1.36], ["Al", 0.23, 2.35, 0.23], ["Al", 2.36, 0.28, 0.26], ["Al", 0.26, 0.28, 2.36], ["O", 0.37, -1.98, -2.0], ["O", -2.0, -1.98, 0.37], ["O", -2.01, 0.36, -2.01], ["O", -1.69, 0.13, 2.42], ["O", 2.42, 0.13, -1.69], ["O", 0.12, -1.69, 2.43], ["O", 2.43, -1.69, 0.12], ["O", 0.09, 2.42, -1.74], ["O", -1.74, 2.42, 0.09], ["O", 2.17, 0.4, 2.17], ["O", 0.36, 2.22, 2.16], ["O", 2.16, 2.22, 0.36]], "-1, not settled": [["Al", 0.16, 2.27, 0.16], ["Mg", -1.33, -1.33, -1.33], ["Al", 0.26, 0.2, 2.31], ["Al", 2.31, 0.2, 0.26], ["O", -2.04, -2.02, 0.34], ["O", 0.34, -2.02, -2.04], ["O", -2.06, 0.33, -2.06], ["O", -1.72, 0.07, 2.39], ["O", 2.4, 0.07, -1.73], ["O", 0.06, -1.77, 2.47], ["O", 2.47, -1.77, 0.06], ["O", 0.34, 2.18, 2.14], ["O", 2.14, 2.18, 0.34], ["O", -1.85, 2.45, 0.01], ["O", 0.01, 2.45, -1.85], ["Mg", 1.11, -2.65, 1.1]], "-2, not settled": [["Al", 0.14, 2.22, 0.16], ["Al", 0.16, 0.15, 2.24], ["Al", 2.24, 0.15, 0.17], ["Mg", -1.31, -1.36, -1.31], ["O", 0.31, -2.1, -2.07], ["O", -2.07, -2.1, 0.32], ["O", -2.09, 0.25, -2.09], ["Mg", 1.06, 1.04, -2.65], ["Mg", 1.05, -2.66, 1.06], ["Mg", -2.66, 1.04, 1.07], ["O", 2.15, 0.31, 2.15], ["O", 2.45, -0.03, -1.84], ["O", -1.84, -0.03, 2.45], ["O", 2.14, 2.17, 0.32], ["O", 0.32, 2.17, 2.14], ["O", -1.91, 2.42, -0.04]]}}}, "notes": {"on all the methods": ["Charges from +5 to −2 were calculated, in a supercell of 84 atoms whose images lie 9.9 Å apart. There, at one mean-value k-point, away from Γ, VASP relaxed 121 defect structures with PBEsol, and then, with r²SCAN, the best at each charge that the defect held. A relaxation stops, often at its first step in the second functional, once it is predicted to gain under 4 meV more in the first or 8 meV in the second (16 after its first step), and that gain is counted. One that runs out of steps may have up to 50 meV left. The size correction (after Kumagai and Oba) uses a static permittivity of 8.0. Of the structures in PBEsol, 64 began from random distortions, at charges of +5, +4, +3, +2, +1, 0, −1 and −2. Where PBEsol left other forms near the best there, the lowest few were relaxed in r²SCAN too. Last, 14 in PBEsol began from the best structure of a nearby charge. That stage found no clearly lower state that is counted.", "Only the nearest neighbours are listed, so longer bonds may be left out.", "Every value leaves out spin–orbit coupling, which in r²SCAN hardly changes the host's gap.", "The host was relaxed with its symmetry kept. On a coarser k-mesh that both codes took, VASP's gap with the supercell's PAW files differs from our DFT code's in HSE06 by −0.018 eV (−0.3%), and in DD-RSH-CAM by −0.079 eV (−0.9%). The conduction-band bottom is set by our DFT code's gap, so depths below it from VASP's cells would change by as much against VASP's own.", "DD-RSH-CAM's share of exact exchange comes from the electronic permittivity in r²SCAN, and wasn't made self-consistent. Fitted to the screening in the random-phase approximation on r²SCAN's bands, its inverse range is 1.50 Å⁻¹.", "The search can still miss a lower structure. In 91 settled defects of a random sample, twelve further random starting structures at each charge that they held lowered the least energy at some Fermi level by over 0.1 eV in 11, in r²SCAN's first supercell. The median of those falls was 0.4 eV (17% of the gap), and the largest 1.9 eV. Counting unstable charges too, 27 of 424 states fell by over 0.1 eV. This record's values include no such further random structures.", "To scale any error here, 0.1 eV is 1.4% of this crystal's gap in HSE06. The tests and other runs of ours that the methods' notes cite mostly used earlier builds of the programs."], "on r²SCAN": ["Aligned by the mean electrostatic potential, HSE06's valence-band top lies 0.86 eV below r²SCAN's, and its conduction-band bottom 0.11 eV above r²SCAN's, whose gap is 6.20 eV with the supercell's settings. Unless it is said below, a deep level stays put while those edges move, so its depth changes by that edge's shift.", "With r²SCAN, VASP also relaxed the states that are stable or nearly so in a larger supercell, of 182 atoms whose images lie 12.8 Å apart, and corrected them likewise. That changed their energies by +0.85 eV at +5, +0.01 eV at +4, −0.09 eV at +3, −0.01 eV at +2, −0.07 eV at +1, −0.10 eV at 0, −0.10 eV at −1 and −0.26 eV at −2. The results include those changes, while the structures and the relaxation that follows a capture are the first cell's. Any other charge takes the change of the nearest one that was repeated. Counting from the valence-band top, the first cell alone gave (+5/+4) at 3.05 eV; (+4/+1) at 4.00 eV; (+1/0) at 4.61 eV; (0/−1) at 5.50 eV; (−1/−2) at 6.18 eV. Not all of that is settled. A still larger cell might move (+5/+4) and (−1/−2) by up to as much again, either way.", "At a charge of −2, it has 3 Al at 2.24 Å and 1 Mg at 2.30 Å, where O had 3 Al at 1.92 Å and 1 Mg at 1.94 Å, and lies 0.5 Å off the site, and one Mg atom has moved 0.8 Å away from the defect's site. At a charge of −1, with one unpaired electron and 44% of the atoms' spin on one Si, it has 3 Al at 2.28 to 2.33 Å and 1 Mg at 2.31 Å, where O had 3 Al at 1.92 Å and 1 Mg at 1.94 Å, and lies 0.5 Å off the site, and one Mg atom has moved 0.9 Å away from the defect's site. At a charge of 0, with two unpaired electrons and 47% of the atoms' spin on one Si, it has 1 Mg at 2.35 Å, 3 Al at 2.39 Å and 3 O at 2.83 to 2.86 Å, where O had 3 Al at 1.92 Å and 1 Mg at 1.94 Å, and lies 0.6 Å off the site, and one Mg atom has moved 1.0 Å away from the defect's site. At a charge of +1, with three unpaired electrons and 50% of the atoms' spin on one Si, it has 3 Al at 2.44 to 2.48 Å, 1 Mg at 2.51 Å and 7 O at 2.67 to 2.98 Å, where O had 3 Al at 1.92 Å, 1 Mg at 1.94 Å and 4 O at 2.87 Å, and lies 0.7 Å off the site, and one Mg atom has moved 1.2 Å away from the defect's site. At a charge of +4, it has 3 O at 1.79 Å, where O had 3 Al at 1.92 Å and 1 Mg at 1.94 Å (of which 1 Mg is now 2.30 Å away and 3 Al are now 2.83 to 3.07 Å away), and lies 1.3 Å off the site, and one Mg atom has moved 1.7 Å away from the defect's site.", "At a charge of +2 it or the atoms near it can rearrange, but the best such structure that was found misses being stable by 0.25 eV where it comes nearest: it has 2 O at 1.93 Å, where O had 3 Al at 1.92 Å and 1 Mg at 1.94 Å (of which 1 Mg is now 2.40 Å away and 3 Al are now 2.40 to 3.06 Å away), and lies 1.1 Å off the site, and one Mg atom has moved 1.0 Å away from the defect's site.", "Of that relaxation, 0.85 eV is the correction for the cell's size, mostly for the ions' polarisation beyond it. The motion and its forces are only those within the cell. By the forces that set off that motion, the phonons' mean energy is 61 meV, and so the Huang–Rhys factor is 32. That makes the band 0.82 eV wide at half its height in the cold, and 0.90 eV at 300 K. The two states' parabolas cross 0.51 eV up, which is the classical barrier to capture without light. Any error in HSE06's gap passes into these energies. That isn't among the levels above, since the state at a charge of +3 misses being stable by 0.02 eV where it comes nearest. In that state, with one unpaired electron and 57% of the atoms' spin on one Si, it has 2 O at 1.80 Å, where O had 3 Al at 1.92 Å and 1 Mg at 1.94 Å (of which 1 Mg is now 2.40 Å away and 3 Al are now 2.79 to 2.97 Å away), and lies 1.2 Å off the site, and one Mg atom has moved 1.5 Å away from the defect's site. Stiff modes rule the phonons' mean energy, so the Huang–Rhys factor is a lower bound. The hole is taken from its band's edge, though by this method it first traps itself in this crystal, by 0.67 eV, which would lower the zero-phonon line by as much. In our tests of an earlier version of this method in GaN, emission peaks were 0.15 to 0.9 eV too low, or 4 to 26% of its gap.", "At a charge of +5 at least one starting structure didn't settle, or moved atoms too far out for this cell, and is left out. At a charge of +5 the correction for the cell's size is 5.2 eV. It takes the charge as a point, and hasn't been tested here at so high a charge, so what rests on that state is less sure than usual. The search stops at a charge of +5, though the defect may have more electrons to lose. So a level may be missing, and the formation energy too high where the Fermi level is low. Runs beyond it were made, but some didn't settle or moved atoms too far out for this cell.", "The closed shell at a charge of +2 came out unstable beside a stable open one, from whose structure it may not have been started. So a lower form or spin of it may have been missed, and its energy and levels aren't settled. That charge may be the lowest in mid-gap, so the energy there isn't settled.", "These numbers aren't settled, and are only for information. The charges that came out stable are +5, +4, +1, 0, −1 and −2. With the Fermi level at the valence-band top, the formation energy came out at −1.16 eV at a charge of +2. Counted from the valence-band top, the runs put the level (+4/+1) at 3.97 eV. In mid-gap the formation energy came out at 5.02 eV.", "O₂ is taken as no richer than at 1000 K and 1 bar, and all else is at 0 K. With the Fermi level less than 2.34 eV above the valence-band top its energy is below zero, so it would form until it had pushed the Fermi level back.", "The size correction reaches 5.2 eV in the first supercell, so the energy at a charge of +5, +4 and +3 is less sure. Its structure at a charge of +5 isn't described here, and may differ by bonds that are broken or made. HSE06 often makes so wide a gap too narrow, by a few tenths of an eV or, in the widest, by over 2 eV, so levels may lie further from one edge or both than is given, and one just inside the true gap may be missed. The edges' error also passes into the formation energies of charged states, and of those with a shallow or localised carrier.", "The chemical potentials rest on energies at 0 K in r²SCAN, by our DFT code, of the elements, the host and any competing phases, each relaxed within its symmetry and searched for lower magnetic states in small cells. Those phases were picked from lists of known and predicted crystals by earlier calculations and learned potentials' estimates, so one may have been missed. Unmeasured cells that seem to be only the host with a little of the guest weren't counted."], "on HSE06": ["Our DFT code then relaxed the perfect cell and eight of the defect's structures in HSE06, on the same lattice. The perfect cell's atoms hardly moved. The valence-band top and the gap of 7.18 eV are HSE06's by our DFT code for the crystal's own cell, whose atoms were relaxed likewise, but on a k-mesh and with its symmetry kept. That hardly changed the gap.", "The study in r²SCAN has these doubts. The closed shell at a charge of +2 came out unstable beside a stable open one, from whose structure it may not have been started. So a lower form or spin of it may have been missed, and its energy and levels aren't settled. That charge may be the lowest in mid-gap, so the energy there isn't settled. The hybrid started only from its structures, so a level beside a charge of +2 isn't settled here either.", "At each structure's end our DFT code searched for a lower electronic state, with the net spin free. The atoms were held in that search, so it can miss a state that is lower only once they have moved. For the states that count it found none more than 0.03 eV lower.", "With r²SCAN, VASP also relaxed the states that are stable or nearly so in a larger supercell, of 182 atoms whose images lie 12.8 Å apart, and corrected them likewise. That changed their energies by +0.85 eV at +5, +0.01 eV at +4, −0.09 eV at +3, −0.01 eV at +2, −0.07 eV at +1, −0.10 eV at 0, −0.10 eV at −1 and −0.26 eV at −2. HSE06 wasn't run in that cell, and its energies at those charges are given the same changes. A still larger cell might move a level by up to as much again, either way. Any other charge takes the change of the nearest one that was repeated.", "As the Fermi level rises through the gap, the defect's charge seems to go from +5 to +4, then +1, then 0, then −1, then −2. (+5/+4) lies 2.14 eV above the valence-band top and 5.04 eV below the conduction-band bottom. (+4/+1) isn't settled, and came out 4.01 eV above the valence-band top and 3.18 eV below the conduction-band bottom. It takes more than one electron at once, but there the charge +3 lies 0.04 eV higher and +2 lies 0.05 eV higher, so near that a negative U isn't shown. (+1/0) lies 4.47 eV above the valence-band top and 2.72 eV below the conduction-band bottom. (0/−1) lies 5.36 eV above the valence-band top and 1.82 eV below the conduction-band bottom. (−1/−2) lies 5.83 eV above the valence-band top and 1.35 eV below the conduction-band bottom.", "Counting from the valence-band top, the study from r²SCAN's energies, in the same gap, has (+5/+4) at 2.21 eV; (+4/+1) at 3.97 eV; (+1/0) at 4.58 eV; (0/−1) at 5.50 eV; (−1/−2) at 6.03 eV. Not all of that study's levels are settled.", "At a charge of −2, it has 3 Al at 2.27 Å and 1 Mg at 2.29 Å, where O had 3 Al at 1.92 Å and 1 Mg at 1.94 Å, and lies 0.5 Å off the site, and one Mg atom has moved 0.8 Å away from the defect's site. At a charge of −1, with one unpaired electron and 44% of the atoms' spin on one Si, it has 3 Al at 2.30 to 2.34 Å and 1 Mg at 2.31 Å, where O had 3 Al at 1.92 Å and 1 Mg at 1.94 Å, and lies 0.5 Å off the site, and one Mg atom has moved 0.9 Å away from the defect's site. At a charge of 0, with two unpaired electrons and 46% of the atoms' spin on one Si, it has 1 Mg at 2.34 Å, 3 Al at 2.38 to 2.41 Å and 3 O at 2.83 to 2.86 Å, where O had 3 Al at 1.92 Å and 1 Mg at 1.94 Å, and lies 0.6 Å off the site, and one Mg atom has moved 1.0 Å away from the defect's site. At a charge of +1, with three unpaired electrons and 48% of the atoms' spin on one Si, it has 3 Al at 2.45 to 2.48 Å, 1 Mg at 2.50 Å and 7 O at 2.68 to 2.98 Å, where O had 3 Al at 1.92 Å, 1 Mg at 1.94 Å and 4 O at 2.87 Å, and lies 0.7 Å off the site, and one Mg atom has moved 1.2 Å away from the defect's site. At a charge of +4, it has 3 O at 1.78 Å, where O had 3 Al at 1.92 Å and 1 Mg at 1.94 Å (of which 1 Mg is now 2.29 Å away and 3 Al are now 2.82 to 3.06 Å away), and lies 1.3 Å off the site, and one Mg atom has moved 1.7 Å away from the defect's site.", "At a charge of +2 it can rearrange, but the best such structure that was found misses being stable by 0.05 eV where it comes nearest: it has 2 O at 1.89 Å, where O had 3 Al at 1.92 Å and 1 Mg at 1.94 Å (of which 1 Mg is now 2.39 Å away and 3 Al are now 2.40 to 3.08 Å away), and lies 1.1 Å off the site, and one Mg atom has moved 0.9 Å away from the defect's site.", "The defect's own relaxation in HSE06 gained 0.01 eV at +5, 0.01 eV at +4, 0.02 eV at +3, 0.03 eV at +2, 0.01 eV at +1, 0.01 eV at 0, 0.01 eV at −1 and 0.02 eV at −2.", "The following capture's numbers are only for information, and aren't settled, since one of its two states isn't counted as stable. At a charge of +3 the defect can capture a hole from the valence-band top, which frees 4.05 eV. Of that relaxation, 0.86 eV is the correction for the cell's size, mostly for the ions' polarisation beyond it. The motion and its forces are only those within the cell. By the forces that set off that motion, the phonons' mean energy is 63 meV, and so the Huang–Rhys factor is 34. That makes the band 0.86 eV wide at half its height in the cold, and 0.94 eV at 300 K. The two states' parabolas cross 0.44 eV up, which is the classical barrier to capture without light. Any error in HSE06's gap passes into these energies. This capture is at the level (+4/+3), 4.05 eV above the valence-band top and 3.14 eV below the conduction-band bottom. That isn't among the levels above, since the state at a charge of +3 misses being stable by 0.04 eV where it comes nearest. In that state, with one unpaired electron and 50% of the atoms' spin on one Si, it has 2 O at 1.78 Å, where O had 3 Al at 1.92 Å and 1 Mg at 1.94 Å (of which 1 Mg is now 2.42 Å away and 3 Al are now 2.77 to 2.97 Å away), and lies 1.2 Å off the site, and one Mg atom has moved 1.5 Å away from the defect's site.", "At a charge of +5 at least one starting structure didn't settle, or moved atoms too far out for this cell, and is left out. At a charge of +5 the correction for the cell's size is 4.4 eV. It takes the charge as a point, and hasn't been tested here at so high a charge, so what rests on that state is less sure than usual. The search stops at a charge of +5, though the defect may have more electrons to lose. So a level may be missing where the Fermi level is low. Runs beyond it were made, but some didn't settle or moved atoms too far out for this cell.", "HSE06 often makes so wide a gap too narrow, by a few tenths of an eV or, in the widest, by over 2 eV, so levels may lie further from one edge or both than is given, and one just inside the true gap may be missed."], "on DD-RSH-CAM": ["Our DFT code then relaxed the perfect cell and eight of the defect's structures in DD-RSH-CAM, on the same lattice. The perfect cell's atoms moved by up to 0.01 Å, which gained 0.05 eV, and the defect's structures were given the same moves beforehand. The valence-band top and the gap of 9.24 eV are DD-RSH-CAM's by our DFT code for the crystal's own cell, whose atoms were relaxed likewise, but on a k-mesh and with its symmetry kept. That narrowed the gap by 0.02 eV. DD-RSH-CAM's share of exact exchange falls from 100% at short range to 34% at long range, which is the inverse of the crystal's electronic permittivity, and is half way between at 0.3 Å.", "The study in r²SCAN has these doubts. The closed shell at a charge of +2 came out unstable beside a stable open one, from whose structure it may not have been started. So a lower form or spin of it may have been missed, and its energy and levels aren't settled. That charge may be the lowest in mid-gap, so the energy there isn't settled. The hybrid started only from its structures, so a level beside a charge of +2 isn't settled here either.", "At each structure's end our DFT code searched for a lower electronic state, with the net spin free. The atoms were held in that search, so it can miss a state that is lower only once they have moved. For the states that count it found none more than 0.03 eV lower.", "With r²SCAN, VASP also relaxed the states that are stable or nearly so in a larger supercell, of 182 atoms whose images lie 12.8 Å apart, and corrected them likewise. That changed their energies by +0.85 eV at +5, +0.01 eV at +4, −0.09 eV at +3, −0.01 eV at +2, −0.07 eV at +1, −0.10 eV at 0, −0.10 eV at −1 and −0.26 eV at −2. DD-RSH-CAM wasn't run in that cell, and its energies at those charges are given the same changes. A still larger cell might move a level by up to as much again, either way. Any other charge takes the change of the nearest one that was repeated.", "As the Fermi level rises through the gap, the defect's charge seems to go from +5 to +4, then +2, then +1, then 0, then −1, then −2. (+5/+4) lies 3.85 eV above the valence-band top and 5.38 eV below the conduction-band bottom. (+4/+2) isn't settled, and came out 5.44 eV above the valence-band top and 3.80 eV below the conduction-band bottom. It takes more than one electron at once, but there the charge +3 lies 0.06 eV higher, so near that a negative U isn't shown. (+2/+1) isn't settled, and came out 5.53 eV above the valence-band top and 3.71 eV below the conduction-band bottom. (+1/0) lies 5.83 eV above the valence-band top and 3.40 eV below the conduction-band bottom. (0/−1) lies 6.79 eV above the valence-band top and 2.44 eV below the conduction-band bottom. (−1/−2) lies 7.28 eV above the valence-band top and 1.96 eV below the conduction-band bottom.", "Counting from the valence-band top, the study from r²SCAN's energies, in HSE06's gap of 7.2 eV, has (+5/+4) at 2.21 eV; (+4/+1) at 3.97 eV; (+1/0) at 4.58 eV; (0/−1) at 5.50 eV; (−1/−2) at 6.03 eV. That puts (+5/+4) 4.98 eV, (+4/+1) 3.21 eV, (+1/0) 2.60 eV, (0/−1) 1.68 eV and (−1/−2) 1.15 eV below HSE06's conduction-band bottom. Not all of that study's levels are settled.", "At a charge of −2, it has 3 Al at 2.27 Å and 1 Mg at 2.28 Å, where O had 3 Al at 1.91 Å and 1 Mg at 1.95 Å, and lies 0.5 Å off the site, and one Mg atom has moved 0.8 Å away from the defect's site. At a charge of −1, with one unpaired electron and 45% of the atoms' spin on one Si, it has 3 Al at 2.30 to 2.34 Å and 1 Mg at 2.32 Å, where O had 3 Al at 1.91 Å and 1 Mg at 1.95 Å, and lies 0.5 Å off the site, and one Mg atom has moved 0.9 Å away from the defect's site. At a charge of 0, with two unpaired electrons and 47% of the atoms' spin on one Si, it has 1 Mg at 2.35 Å, 3 Al at 2.40 Å and 2 O at 2.85 Å, where O had 3 Al at 1.91 Å and 1 Mg at 1.95 Å, and lies 0.6 Å off the site, and one Mg atom has moved 1.0 Å away from the defect's site. At a charge of +1, with three unpaired electrons and 49% of the atoms' spin on one Si, it has 3 Al at 2.46 to 2.49 Å, 1 Mg at 2.50 Å and 7 O at 2.71 to 2.98 Å, where O had 3 Al at 1.91 Å, 1 Mg at 1.95 Å and 4 O at 2.87 Å, and lies 0.7 Å off the site, and one Mg atom has moved 1.2 Å away from the defect's site. At a charge of +2, it has 2 O at 1.83 Å, where O had 3 Al at 1.91 Å and 1 Mg at 1.95 Å (of which 1 Mg is now 2.36 Å away and 3 Al are now 2.39 to 3.11 Å away), and lies 1.1 Å off the site, and one Mg atom has moved 0.9 Å away from the defect's site.", "The defect's own relaxation in DD-RSH-CAM gained 0.08 eV at +5, 0.09 eV at +4, 0.09 eV at +3, 0.13 eV at +2, 0.04 eV at +1, 0.03 eV at 0, 0.04 eV at −1 and 0.05 eV at −2.", "The following capture's numbers are only for information, and aren't settled, since one of its two states isn't counted as stable. At a charge of +2 the defect can capture a hole from the valence-band top, which frees 5.37 eV. The atoms then move, by 7.7 amu^½ Å in mass-weighted distance, and give 1.59 eV to phonons, so the emission peaks at 3.78 eV. Of that relaxation, 0.61 eV is the correction for the cell's size, mostly for the ions' polarisation beyond it. The motion and its forces are only those within the cell. Any error in DD-RSH-CAM's gap passes into these energies. So this capture's relaxation probably includes a step from one well to another, which one pair of parabolas doesn't describe, and no phonon energy, Huang–Rhys factor, barrier or width is given. This capture is at the level (+3/+2), 5.37 eV above the valence-band top and 3.86 eV below the conduction-band bottom. That isn't among the levels above, since the state at a charge of +3 misses being stable by 0.06 eV where it comes nearest. In that state, with one unpaired electron and 50% of the atoms' spin on one Si, it has 2 O at 1.75 Å, where O had 3 Al at 1.91 Å and 1 Mg at 1.95 Å (of which 1 Mg is now 2.42 Å away and 3 Al are now 2.78 to 3.08 Å away), and lies 1.3 Å off the site, and one Mg atom has moved 1.5 Å away from the defect's site.", "At a charge of +5 at least one starting structure didn't settle, or moved atoms too far out for this cell, and is left out. At a charge of +5 the correction for the cell's size is 4.4 eV. It takes the charge as a point, and hasn't been tested here at so high a charge, so what rests on that state is less sure than usual. The search stops at a charge of +5, though the defect may have more electrons to lose. So a level may be missing where the Fermi level is low. Runs beyond it were made, but some didn't settle or moved atoms too far out for this cell.", "In our tests on oxides of Zn, Cd or main-group metals, DD-RSH-CAM's gap was usually wider than the measured one, in nine of them by 0.7 eV on average. So this gap may be too wide, and levels may lie nearer one edge or both than is given."]}, "run_times": ["HSE06 single point, with a search for lower states, in our DFT code, 2 runs (84 atoms): 73 to 163 s each on 8 vCPUs (AMD EPYC).", "HSE06 relaxation, with a search for lower states, in our DFT code, 9 runs (84 atoms): 75 to 1,640 s each on 8 vCPUs (AMD EPYC, Intel Xeon).", "HSE06 band edges of the host in our DFT code (14 atoms): 12 s on 16 vCPUs (AMD EPYC).", "HSE06 relaxation of the host's own cell in our DFT code (14 atoms): 20 s on 8 vCPUs (AMD EPYC).", "HSE06 band edges of the host in our DFT code (14 atoms): 80 s on 8 vCPUs (Intel Xeon).", "DD-RSH-CAM single point, with a search for lower states, in our DFT code, 2 runs (84 atoms): 333 to 335 s each on 8 vCPUs (AMD EPYC).", "DD-RSH-CAM relaxation, with a search for lower states, in our DFT code, 9 runs (84 atoms): 305 to 2,988 s each on 8 vCPUs (AMD EPYC, Intel Xeon).", "DD-RSH-CAM band edges of the host in our DFT code (14 atoms): 18 s on 16 vCPUs (AMD EPYC).", "DD-RSH-CAM relaxation of the host's own cell in our DFT code (14 atoms): 108 s on 8 vCPUs (Intel Xeon).", "DD-RSH-CAM band edges of the host in our DFT code (14 atoms): 52 s on 8 vCPUs (AMD EPYC).", "HSE06 single point of a reference in our DFT code, 2 runs (2 atoms): 10 to 11 s each on 8 vCPUs (AMD EPYC).", "r²SCAN single point, with a search for lower states, in our DFT code, 7 runs (84 atoms): 34 to 97 s each on 8 vCPUs (AMD EPYC).", "r²SCAN single point of a reference in our DFT code, 2 runs (2 atoms): 3 to 9 s each on 8 vCPUs (AMD EPYC).", "G₀W₀ of the host in our DFT code (14 atoms): 7 s on 16 vCPUs (AMD EPYC).", "G₀W₀ of a doped supercell in our DFT code, 2 runs (84 atoms): 36 to 112 s each on 16 vCPUs (AMD EPYC)."]}